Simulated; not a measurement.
{"formula": "K3AuSe2", "space_group": "R-3c", "property": "refractive index and optical absorption", "method": {"name": "r²SCAN+rVV10 by independent particles, moved to HSE06's gap, without excitons, local fields, phonons or spin–orbit coupling", "program": "dft", "known_error": "In our tests on 54 crystals with direct gaps over 1.2 eV, it missed the refractive index measured below the gap by 3% on average, while Abbe numbers were about a quarter too high, and absorption near the edge was often only half the measured."}, "notes": ["If p, d or f levels of Au form a band edge, spin–orbit coupling mixes them, which can brighten a weak or forbidden transition, though not one that parity forbids.", "The onsets share the error of HSE06's gap. In our tests on 150 semiconductors to which it gave 1 to 4 eV, HSE06 missed the measured gap by 0.3 eV on average, and was up to about 1 eV too narrow in ionic ones.", "The remaining notes are on the crystal's structure and ground state.", "The gap in r²SCAN+rVV10 is typically 20 to 30% too narrow, by our tests.", "With spin–orbit coupling a gap in r²SCAN+rVV10 is usually too narrow, so it needn't be nearer the real one than the gap without."], "caution": "Some of these results are doubtful; see the notes after them.", "values": {"refractive_index_at_long_wavelengths": 1.98, "electronic_permittivity": 3.91, "refractive_index_at_589_nm": 2.08, "refractive_index_at_589_nm_by_polarisation": {"across c": 1.92, "along c": 2.36}, "birefringence_at_long_wavelengths": 0.371, "birefringence_at_589_nm": 0.449, "abbe_number": 13, "onset_of_direct_absorption_at_1_per_μm_eV": 3.76, "onset_above_band_gap_eV": 0.62, "onset_of_direct_absorption_at_10_per_μm_eV": 4.11, "direct_absorption_at_589_nm_per_μm": 0, "efficiency_of_an_ideal_solar_cell_0.5_μm_thick_by_direct_absorption_percent": 0.7}, "structure": {"cell": {"a": 8.836, "c": 18.083}, "sites": [["K", "18e", 0.2908, 0, 0.25], ["Au", "6b", 0, 0, 0], ["Se", "12c", 0, 0, 0.1344]], "relaxed_in": "r²SCAN+rVV10", "starting_structure": "a measured one from the Crystallography Open Database"}, "ground_state": {"method": "r²SCAN+rVV10", "program": "dft", "energy_above_hull_meV_per_atom": 0, "magnetic_order": "none"}, "notes_on_the_results": {"notes": ["Every transition is moved up by 0.63 eV, which makes the least direct gap 3.27 eV, as in HSE06. The band gap in HSE06 is 3.14 eV, and without phonons nothing is absorbed between the two.", "The transition across r²SCAN+rVV10's least direct gap, at Γ, is forbidden or nearly so: its Kane energy 2|p|²/m is under 0.01 eV. The first transition at that point whose mean Kane energy is 1 eV or more lies 0.72 eV higher.", "Direct absorption that is under 1 per μm, but can still matter in a thick piece, begins at the least direct gap of 3.27 eV.", "The polarisations' onsets lie close together: their spread, from where one reaches 1 per μm to where all do, is 0.05 eV.", "Up to 10 eV, the mean ε₂, smoothed, has peaks of 6.6 at 4.5 eV, 5.9 at 6.5 eV and 2.1 at 8.8 eV.", "Sunlight (AM1.5G) offers 1.2 mA/cm² above the band gap of 3.14 eV, of which a film 500 nm thick on a mirror, with no reflection at its front, absorbs 0.3 by direct transitions. With only the radiative loss of a perfect absorber with that gap, a film's efficiency would be 0.7%.", "Spin–orbit coupling, which is left out, narrows the least direct gap by 0.15 eV, and may move the onsets by as much."]}, "run_times": {"this_property": ["HSE06 single point with band energies (12 atoms, 3×3×3 k-mesh, bands at 3 k-points): 28 s on 16 vCPUs (AMD EPYC).", "r²SCAN+rVV10 single point with independent-particle optics, 2 runs (12 atoms, 50 k-points): 24 s (1 k-point for the optics, 29 empty bands) and 4.5 min (70 empty bands) on 4 vCPUs (AMD EPYC).", "Together these used 27 vCPU-minutes."]}}